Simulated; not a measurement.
{"formula": "Ag2PbGeS4", "space_group": "Ama2", "property": "Seebeck coefficient against doping and temperature", "of": {"carriers": "electrons"}, "method": {"name": "Boltzmann equation at a constant relaxation time, on HSE06's bands with spin–orbit coupling, as our own script fitted them to its levels and r²SCAN's", "program": "The DFT code and BoltzTraP2 26.3.1", "known_error": "In our only tests with gaps over 1 eV in r²SCAN, on three oxides and TiCoSb, whose gaps reach 2.2 eV, it fell short of all 14 measured coefficients, typically by a third."}, "notes": ["BoltzTraP2 interpolated the bands from 360 k-points that symmetry leaves distinct, and misses further points near the edges by about 1 meV.", "Each mass is that of one parabolic band with as many electrons and the same conductivity or Seebeck coefficient.", "The values without an axis are for grains of all orientations side by side.", "While one sign of carrier conducts, the coefficient depends on how the relaxation time changes with energy, and not on its length. The second set of values has scattering in proportion to the density of states, which in doped crystals missed measurements by more, nearly always falling short, and sometimes had the wrong sign.", "The highest power factor is sought among the dopings of 10¹⁷ to 10²¹ per cm³ that give the coefficient the carriers' own sign, and leave the Fermi level within 0.5 eV of the gap.", "Doping only moves the Fermi level in the static crystal's bands, which is crude at 10²¹ per cm³. Phonon drag and polarons are left out, and whether the crystal can be so doped or so heated isn't calculated.", "The remaining notes are on the crystal's structure and ground state.", "r²SCAN puts Cu's and Ag's filled d levels too high, so such a compound's gap is typically 0.6 to 1.1 eV too narrow, and can close.", "With spin–orbit coupling a gap in r²SCAN is usually too narrow, so it needn't be nearer the real one than the gap without."], "caution": "Some of these results are doubtful; see the notes after them.", "structure": {"cell": {"a": 10.184, "b": 10.399, "c": 6.887}, "sites": [["Ag", "8c", 0.099, 0.117, 0], ["Pb", "4a", 0, 0, 0.484], ["Ge", "4b", 0.25, 0.2986, 0.4461], ["S", "4b", 0.25, 0.1172, 0.6148], ["S", "4b", 0.25, 0.4599, 0.6574], ["S", "8c", 0.0692, 0.3025, 0.2628]], "relaxed_in": "r²SCAN", "starting_structure": "a calculated one from the Materials Project"}, "values": {"net_doping_per_cm3": [1e+18, 1e+19, 1e+20, 1e+21], "seebeck_coefficient_microvolt_per_K": {"300 K": [-562, -367, -189, -52], "600 K": [-658, -460, -266, -94], "900 K": [-703, -505, -308, -120]}, "seebeck_coefficient_with_scattering_by_density_of_states_microvolt_per_K": {"300 K": [-476, -282, -123, -32], "600 K": [-603, -406, -220, -75], "900 K": [-664, -466, -273, -103]}, "seebeck_coefficient_by_axis_microvolt_per_K": {"a": {"300 K": [-547, -352, -177, -71], "600 K": [-665, -468, -277, -117], "900 K": [-721, -523, -328, -141]}, "b": {"300 K": [-574, -378, -197, -41], "600 K": [-656, -458, -262, -75], "900 K": [-691, -493, -295, -100]}, "c": {"300 K": [-564, -368, -187, -45], "600 K": [-652, -454, -260, -88], "900 K": [-697, -499, -302, -117]}}, "conductivity_over_relaxation_time_1e18_per_ohm_m_s": {"300 K": [0.029, 0.28, 2.6, 21], "600 K": [0.024, 0.24, 2.3, 21], "900 K": [0.022, 0.22, 2.2, 20]}, "conductivity_over_relaxation_time_by_axis_1e18_per_ohm_m_s": {"a": {"300 K": [0.03, 0.3, 2.6, 22], "600 K": [0.024, 0.24, 2.3, 24], "900 K": [0.024, 0.24, 2.3, 24]}, "b": {"300 K": [0.038, 0.38, 3.6, 29], "600 K": [0.033, 0.33, 3.2, 27], "900 K": [0.029, 0.29, 2.9, 24]}, "c": {"300 K": [0.018, 0.18, 1.7, 12], "600 K": [0.015, 0.15, 1.5, 12], "900 K": [0.014, 0.14, 1.3, 12]}}, "undoped_seebeck_coefficient_microvolt_per_K": {"900 K": -35}, "undoped_seebeck_coefficient_with_scattering_by_density_of_states_microvolt_per_K": {"900 K": -3}, "undoped_seebeck_coefficient_by_axis_microvolt_per_K": {"a": {"900 K": -840}, "b": {"900 K": -25}, "c": {"900 K": 465}}, "undoped_conductivity_over_relaxation_time_1e18_per_ohm_m_s": {"900 K": 9.3e-05}, "undoped_conductivity_over_relaxation_time_by_axis_1e18_per_ohm_m_s": {"a": {"900 K": 6.1e-05}, "b": {"900 K": 0.00012}, "c": {"900 K": 9.5e-05}}, "undoped_carriers_of_each_sign_per_cm3": {"900 K": 2200000000000000.0}, "fermi_level_above_the_conduction_band_bottom_eV": {"300 K": [-0.1, -0.04, 0.03, 0.18], "600 K": [-0.27, -0.15, -0.02, 0.18], "900 K": [-0.45, -0.27, -0.09, 0.16]}, "conductivity_mass_in_electron_masses": {"300 K": [0.98, 0.99, 1.1, 1.3], "600 K": [1.2, 1.2, 1.2, 1.4], "900 K": [1.3, 1.3, 1.3, 1.4]}, "seebeck_mass_in_electron_masses": {"300 K": [1.7, 1.7, 1.9, 1.8], "600 K": [1.8, 1.8, 1.8, 1.7], "900 K": [1.7, 1.7, 1.7, 1.5]}, "highest_power_factor_over_relaxation_time_1e10_W_per_m_K2_s": {"300 K": 10, "600 K": 22, "900 K": 32}, "doping_at_that_power_factor_per_cm3": {"300 K": 2e+20, "600 K": 4e+20, "900 K": 5e+20}, "seebeck_coefficient_at_that_power_factor_microvolt_per_K": {"300 K": -147, "600 K": -160, "900 K": -168}, "gap_of_these_bands_eV": 1.84}, "ground_state": {"method": "r²SCAN", "program": "dft", "energy_above_hull_meV_per_atom": 0, "magnetic_order": "none"}, "notes_on_the_results": {"notes": ["The bands are r²SCAN's, corrected by a fit to HSE06's own levels at 37 k-points. Near the edges the fit misses a point that is left out of it by about 4 meV, on average.", "The bands have a gap of 1.84 eV, against a gap of 1.31 eV in r²SCAN with spin–orbit coupling.", "Within 0.3 eV of their bottom, the conduction bands have minima at a point near k = (0, 0.85, 0.29) (4 valleys, in one spin–orbit branch) and at a point near k = (0.39, 1, 0) (2 valleys, in one spin–orbit branch, 0.05 eV higher). Here k is in the reciprocal axes of the conventional cell. Near the valence band's top the fit misses one of HSE06's own levels by 29 meV. Valleys with a barrier of under 15 meV between them count as one. Where the coupling parts the spins, a valley that is named for a point may lie beside it.", "The undoped values hang on the gap, and the coefficient above all on the assumption that electrons and holes have the same relaxation time. At 900 K they hold only for a perfect crystal, since a real one's defects can outnumber so few carriers. At 900 K the coefficient can be tens of μV/K off, since the sums count no state over 18 kT from the Fermi level. At 300 and 600 K the gap is too wide for the sums to give them."]}, "run_times": {"this_property": ["r²SCAN+SOC single point with band energies, 10 runs (16 atoms, 32 k-points): from 18 s (bands at 10 k-points) to 2.1 min (bands at 36 k-points) on 16 vCPUs, summing to 8.5 min.", "Gaussian-process model of a hybrid's correction to the bands, 3 runs: 2 to 4 s each on 4 vCPUs (AMD EPYC), summing to 8 s.", "HSE06+SOC single point with band energies, 4 runs (16 atoms, 16 k-points, light settings): from 1.8 min (bands at 6 k-points) to 2.8 min (bands at 9 k-points) on 32 vCPUs (AMD EPYC), summing to 9.1 min.", "BoltzTraP2, band interpolation and Boltzmann transport (16 atoms, 20 bands, 360 irreducible k-points): 15 s on 4 vCPUs (AMD EPYC).", "BoltzTraP2, band interpolation and search for valleys (16 atoms, 20 bands, 360 irreducible k-points): 10 s on 4 vCPUs (AMD EPYC).", "Together these used 7.2 vCPU-hours."]}}